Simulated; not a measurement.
{"formula": "InGeTe", "space_group": "R-3m", "property": "electric field gradients and quadrupole couplings", "method": {"name": "r²SCAN+rVV10", "program": "dft", "known_error": "These runs use's own PAW data, which differ from the ground state's."}, "notes": ["The gradients are for atoms at rest. Vzz is the tensor's principal value of largest size. A coupling is the size of eQVzz/h, for the isotope's tabulated quadrupole moment Q (Stone, IAEA, INDC(NDS)-0833, 2021).", "Spin–orbit coupling is left out, which can move the gradients at and beside In and Te. In our tests it moved some heavy elements' by next to nothing, and Bi's in Bi₂Se₃ by over half."], "caution": "Some of these results are doubtful; see the notes after them.", "structure": {"cell": {"a": 4.185, "c": 36.903}, "sites": [["In", "6c", 0, 0, 0.2481], ["Ge", "6c", 0, 0, 0.1771], ["Te", "6c", 0, 0, 0.3794]], "relaxed_in": "r²SCAN+rVV10", "starting_structure": "a calculated one from the Alexandria database"}, "values": {"sites": {"In": {"Vzz_1e21_V_per_m2": -13.3, "asymmetry": 0.0, "Vzz_axis": "along c (towards a neighbouring Ge)", "isotope": "115In", "quadrupole_coupling_size_MHz": 249, "highest_NQR_line_MHz": 41.5}, "Ge": {"Vzz_1e21_V_per_m2": -3.63, "asymmetry": 0.0, "isotope": "73Ge", "quadrupole_coupling_size_MHz": 17.2, "highest_NQR_line_MHz": 2.86}, "Te": {"Vzz_1e21_V_per_m2": -5.46, "asymmetry": 0.0}}}, "ground_state": {"method": "r²SCAN+rVV10", "program": "dft", "energy_above_hull_meV_per_atom": 38, "magnetic_order": "none"}, "notes_on_the_results": {"notes": ["By Löwdin's projections in the DFT code, In's p orbital along the axis of Vzz holds 0.68 electrons, and the two across it 0.54 each on average. These counts move charge from anions to cations, so they compare only between sites with like neighbours, and to about 0.03 electron. In our tests an imbalance of under 0.2 electron followed the gradient poorly.", "At Ge and Te, a coarser mesh of k-points may change the gradient by up to a quarter, or by 0.04 × 10²¹ V/m² where it is small.", "The remaining notes are on the crystal's structure and ground state.", "The ground state's bands, in r²SCAN+rVV10, touch or overlap only slightly, and that functional can close a real gap."]}, "run_times": {"this_property": ["r²SCAN+rVV10 single point with electric field gradients (6 atoms, 2,700 k-points): 65 s on 4 vCPUs (Intel Xeon).", "r²SCAN+rVV10 single point with electric field gradients on a coarser k-mesh as a check (6 atoms, 1,024 k-points): 26 s on 4 vCPUs (Intel Xeon).", "r²SCAN+rVV10 single point (6 atoms, 196 k-points): 11 s on 4 vCPUs (AMD EPYC).", "Together these used 6.8 vCPU-minutes."]}}